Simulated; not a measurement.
{"formula": "Zn5Ga3", "space_group": "Cmmm", "property": "optical response and colour of a metal", "method": {"name": "r²SCAN", "program": "dft", "known_error": "In our tests on 21 metals, its reflectance near 633 nm missed the measured one by 4 percentage points in the median, but by 19 to 28 in copper, TiN and AuAl₂, and in an earlier test by 38 in VN."}, "notes": ["The spectrum is that of independent particles, without local fields or spin–orbit coupling. The free electrons' damping isn't calculated, but taken as 0.1 eV. The transitions between bands are smeared by 0.1 eV, and their lifetimes, which would smooth peaks and dips, are left out.", "A reflectance is a flat surface's at normal incidence, and the colour is that of its mirror reflection in daylight. They and ε are means over polarisations. The film is free-standing and has that mean ε, and the sunlight is AM1.5G. The sphere is far smaller than the wavelength, and a value for a range is a mean over photon energy. The dip is the lowest clear local minimum from 390 to 750 nm, and its place is only rough.", "The lowest plasmon is taken as the first energy at which ε₁ rises through zero with an ε₂ under 2, or under 5 if that zero is sharp. The strongest peak of energy loss can lie far higher. Over 8 eV ε₁ often grazes zero, so the plasmon can be many eV wide, and another zero could have counted. Its energy hasn't been tested against measurement."], "structure": {"cell": {"a": 7.922, "b": 7.889, "c": 3.946}, "sites": [["Zn", "2a", 0, 0, 0], ["Zn", "4e", 0.25, 0.25, 0], ["Zn", "4h", 0.2466, 0, 0.5], ["Ga", "2b", 0.5, 0, 0], ["Ga", "4j", 0, 0.2458, 0.5]], "relaxed_in": "r²SCAN", "starting_structure": "a calculated one from the Alexandria database"}, "values": {"unscreened_plasma_energy_of_free_electrons_eV": 11.44, "least_unscreened_plasma_energy_over_polarisations_eV": 11.08, "polarisation_of_plasmon_and_onset": "none, as they are those of the mean ε", "lowest_plasmon_eV": 13.25, "interband_onset_eV": null, "reflectance_percent": {"450 nm": 88, "550 nm": 85, "633 nm": 82, "650 nm": 82}, "permittivity_at_633_nm": {"ε1": -35, "ε2": 29}, "dip_in_reflectance": {"wavelength_nm": 650, "reflectance_percent": 82}, "interband_ε2": {"0.5 eV": 92, "0.75 eV": 37, "1 eV": 20, "1.25 eV": 25, "1.5 eV": 18, "2 eV": 27, "3 eV": 7.7, "5 eV": 1.3}, "plasmonic_quality_−ε1/ε2_at_633_nm": 1.2, "colour_CIELAB": {"L*": 94, "a*": -1, "b*": -2, "C*": 3}, "sunlight_absorbed_by_an_opaque_piece_percent": 11, "daylight_through_a_10_nm_film_percent": 9, "width_of_hyperbolic_range_eV": 0.0, "absorption_of_a_small_sphere_in_water_um2_per_um3": {"400 to 700 nm": 4.0, "700 to 1350 nm": 0.91}, "mean_interband_ε2_from_800_to_2500_nm": 33}, "ground_state": {"method": "r²SCAN", "program": "dft", "energy_above_hull_meV_per_atom": 79, "magnetic_order": "none"}, "notes_on_the_results": {"notes": ["The free electrons' plasma energy is 11.44 eV (11.1 along a, 11.5 along b and 11.7 along c). With the transitions between bands, the lowest plasmon lies at 13.25 eV, where the mean ε₁ rises through zero and ε₂, with the free electrons' part, is 0.47.", "Up to 8 eV, the mean ε₂ of the transitions between bands has a local peak of 27 at 2.0 eV. It is already over 1 at 0.3 eV, the lowest energy that is looked at, so no onset is given. A clear window, in which it stays under 1 just above the plasmon, is looked for only where the plasmon lies under 5 eV.", "At 633 nm, depending on the polarisation, it reflects 80% along a, 84% along b and 83% along c, a contrast of 4 points.", "The absorption of a small sphere of it in water has no strong, clear peak between 0.5 and 5 eV, but rises to 35 μm² per μm³ by 5 eV. The sphere's plasmon needs ε₁ near −3.5 and a small ε₂."]}, "run_times": {"this_property": ["r²SCAN single point with independent-particle optics (8 atoms, 512 k-points, 92 bands, k·p interpolation between the k-points): 2.7 min on 4 vCPUs (AMD EPYC)."]}}